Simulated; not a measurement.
{"formula": "Sc2PtSe", "space_group": "Cmcm", "property": "Bader charges", "method": {"name": "r²SCAN, with Bader's analysis of the density", "program": "our DFT code", "known_error": "In our tests on over 100 crystals, our DFT code's and VASP's mean charges of an element differed by 0.01 e in the median, and by about 0.3 e at most, in perchlorates, where our DFT code's match a calculation with all the electrons."}, "notes": ["A Bader charge is not an oxidation state: in a salt it's usually smaller, and in an alloy it also counts how the atoms share the space.", "Our own script averages the atoms' charges, and gives any maximum of the density on a bond between two like atoms of a non-metal or metalloid to those atoms.", "Electrons between the atoms, as in an electride, count as an atom's unless the density has a maximum there.", "The values leave out spin–orbit coupling."], "caution": "The crystal's structure or ground state is in some doubt; see the notes after the results.", "structure": {"cell": {"a": 3.693, "b": 21.634, "c": 3.957}, "sites": [["Sc", "4c", 0, 0.0641, 0.25], ["Sc", "4c", 0, 0.327, 0.25], ["Pt", "4c", 0, 0.4513, 0.25], ["Se", "4c", 0, 0.1935, 0.25]], "relaxed_in": "r²SCAN", "starting_structure": "a calculated one from the Alexandria database"}, "values": {"mean_charges_e": {"Sc": 1.67, "Pt": -1.9, "Se": -1.43}, "mean_basin_volumes_Å3": {"Sc": 10.9, "Pt": 28.5, "Se": 28.7}}, "ground_state": {"method": "r²SCAN", "program": "our DFT code", "energy_above_hull_meV_per_atom": 16, "magnetic_order": "none"}, "notes_on_the_results": {"notes": ["The remaining notes are on the crystal's structure and ground state.", "Spin–orbit coupling takes the ground state's density of states at the Fermi level from 0.70 to 0.54 per eV per atom. So large a change may come from a sharp peak, and is then unreliable."]}, "run_times": {"this_property": ["Our DFT code, r²SCAN single point with Bader charges (8 atoms, 640 k-points): 32 s on 4 vCPUs (AMD EPYC)."]}}